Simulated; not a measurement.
{"material": "I4/mmm WSi₂(101) on Pm-3m Ni₃Si(111)", "family": "joints between two conductors", "design": {"substrate": "Ni3Si", "film": "WSi2", "fit": 1}, "method": "One abrupt interface between two stoichiometric slabs in vacuum, at 0 K, with the film strained to the substrate. Indices are on the axes of each space group's standard setting. Each crystal was relaxed beforehand in r²SCAN+rVV10 in VASP. The learned potential PET-MAD ranked its faces and endings, and with D3 chose the arrangement, and but for magnetic metals and some other magnets set the film's thinning and inner displacements and each slab's far face, which DFT holds as they are. r²SCAN+rVV10 in our DFT code (PAW, 480 eV, dipole correction) relaxed up to 6 Å on each side of the interface, and the same atoms of each slab alone, for up to three pairs of endings. The values are those of the pair with the highest work of separation less the cost of its two cuts, which is the potential's less what the bare slabs gain in DFT.", "check_against_measurements": {"summary": "The works were compared with published values for 30 pairs. The 6 pairs of solid elements, whose values rest on estimated surface energies, were 0.27 J/m² off (root mean square), but the 24 of a metal on a carbide, nitride or boride, mostly measured as liquid drops and then raised by 28% (the median by which the solid metals' calculated surface energies exceed their liquids' measured surface tensions), were 1.3 J/m² too high on average, and their differences hardly beat predicting none (1.15 against 1.26 J/m²). The work functions of 41 faces, nearly all of elements, were 0.31 eV off, and 0.11 eV too low on average. Works between other compounds, and the distance, are unchecked. About a fifth of the library was added after this comparison: most of its magnets, ordered alloys and semimetals, every crystal of over 24 atoms, and those with Pr, Nd or a noble gas.", "properties": {"work of separation": {"bar": "missed, with an error in a change of 1.18 J/m², against a bar of 0.45 and 1.44 for predicting no change", "least_change_taken_as_resolved": "1.45 J/m²"}, "contact potential": {"bar": "missed, with an error in a change of 0.41 eV, against a bar of 0.30 and 0.82 for predicting no change", "least_change_taken_as_resolved": "0.45 eV"}}}, "warnings": ["Nothing tests how far the two crystals would react in time, or whether this interface could be grown. Other faces, endings or oxygen contents can give very different values."], "substrate": {"formula": "Ni3Si", "space_group": "Pm-3m", "lattice_lengths_A": [3.458, 3.458, 3.458], "face": "(111)", "cells_in_the_ending": 1, "outer_planes_before_relaxing": "Ni₃Si, Ni₃Si at 2.0 Å", "on_the_relaxed_bare_face": "each element's outermost atom lies at a depth of 0.0 Å for Si and 0.0 Å for Ni", "bare_work_function_eV": 5.17}, "film": {"formula": "WSi2", "space_group": "I4/mmm", "lattice_lengths_A": [3.204, 3.204, 7.795], "face": "(101)", "cells_in_the_ending": 1, "outer_planes_before_relaxing": "Si, W at 1.0 Å, Si at 2.0 Å, Si at 3.0 Å", "on_the_relaxed_bare_face": "each element's outermost atom lies at a depth of 0.0 Å for Si and 0.9 Å for W", "note": "The lattice lengths are the unstrained crystal's, and the bare levels the strained film's.", "bare_work_function_eV": 5.18}, "fit": "6 cells of WSi₂(101) on 4 of Ni₃Si(111), with [10-1] along [1-21], in 82.8 Å² and 168 atoms; the film is strained by +1.8% and +0.5% in the plane and −0.4% along its normal", "values": {"work_of_separation_J_per_m2": 3.92, "shortest_distance_across_A": 2.14, "contact_potential_eV": 0.01}, "standard_errors": {}, "definitions": {"work_of_separation_J_per_m2": "The energy to part the interface into two relaxed slabs, with the film still strained.", "shortest_distance_across_A": "The shortest distance between an atom of the substrate and one of the film.", "contact_potential_eV": "The film's work function less the substrate's, on the bare faces that join."}, "search": ["the learned potential PET-MAD, with D3's dispersion, relaxed 32 placings, and has a work of separation of 4.38 J/m² for this one", "Ni₃Si ends, before relaxing and in one cell of its face, in Ni₃Si, Ni₃Si at 2.0 Å", "WSi₂ ends, before relaxing and in one cell of its face, in Si, W at 1.0 Å, Si at 2.0 Å, Si at 3.0 Å"], "other_endings": [], "bonding": "shortest distance across 2.14 Å (Si–Ni, the film's atom first); contacts within 1.17 times their covalent radii and 0.7 Å of both atoms' shortest: Si–Ni 16.9 per nm² at 2.14–2.40 Å, Si–Si 2.4 per nm² at 2.41 Å, W–Ni 7.2 per nm² at 2.81–2.89 Å, W–Si 4.8 per nm² at 2.87–3.13 Å", "structure": {"cell_A": [[0.0, 8.47, 0.0], [-9.78, 0.0, 0.0], [0.0, 0.0, 35.84]], "symbols": "Ni Ni Ni Si Ni Ni Ni Si Ni Ni Ni Si Ni Ni Ni Si Ni Ni Ni Si Ni Ni Ni Si Ni Ni Ni Si Ni Ni Ni Si Ni Ni Ni Si Ni Ni Ni Si Ni Ni Ni Si Ni Ni Ni Si Ni Ni Ni Si Ni Ni Ni Si Ni Ni Ni Si Ni Ni Ni Si Ni Ni Ni Si Ni Ni Ni Si Ni Ni Ni Si Ni Ni Ni Si Ni Ni Ni Si Ni Ni Ni Si Ni Ni Ni Si Ni Ni Ni Si Si W Si Si W Si Si W Si Si W Si Si W Si Si W Si Si W Si Si W Si Si W Si Si W Si Si W Si Si W Si Si W Si Si W Si Si W Si Si W Si Si W Si Si W Si Si W Si Si W Si Si W Si Si W Si Si W Si Si W Si", "substrate_atoms": 96, "positions_from_the_learned_potential_A": [[-6.09, 3.52, 6.85], [-4.89, 1.43, 6.84], [-3.68, 3.53, 6.84], [-2.45, 1.42, 6.85], [-1.23, 0.71, 8.82], [-2.45, 2.83, 8.83], [-3.67, 0.71, 8.83], [-4.89, 2.83, 8.79], [-3.67, 2.12, 10.8], [-2.45, 8.47, 10.8], [-6.11, 2.12, 10.8], [-4.89, 0.0, 10.81], [-6.11, 3.55, 12.77], [-4.91, 1.43, 12.83], [-3.68, 3.54, 12.81], [-2.45, 1.41, 12.78], [-1.24, 0.7, 14.72], [-2.45, 2.8, 14.78], [-3.68, 0.68, 14.83], [-4.86, 2.82, 14.81], [-3.65, 2.08, 16.86], [-2.31, 0.02, 16.8], [-6.12, 2.19, 16.69], [-4.95, 0.01, 16.7], [-8.54, 7.76, 6.85], [-7.33, 5.67, 6.84], [-6.12, 7.76, 6.84], [-4.89, 5.65, 6.85], [-3.67, 4.94, 8.82], [-4.89, 7.06, 8.83], [-6.12, 4.94, 8.83], [-7.33, 7.06, 8.79], [-6.12, 6.36, 10.8], [-4.89, 4.23, 10.8], [-8.56, 6.35, 10.8], [-7.33, 4.24, 10.81], [-8.55, 7.77, 12.81], [-7.32, 5.66, 12.83], [-6.12, 7.79, 12.77], [-4.89, 5.64, 12.77], [-3.64, 4.94, 14.85], [-4.91, 7.01, 14.67], [-6.07, 4.87, 14.83], [-7.37, 7.05, 14.81], [-6.1, 6.43, 16.7], [-4.78, 4.26, 17.0], [-8.58, 6.31, 16.86], [-7.29, 4.24, 16.7], [-1.2, 3.52, 6.85], [-9.78, 1.43, 6.84], [-8.57, 3.53, 6.84], [-7.34, 1.42, 6.85], [-6.12, 0.71, 8.82], [-7.34, 2.83, 8.83], [-8.56, 0.71, 8.83], [-9.78, 2.83, 8.79], [-8.56, 2.12, 10.8], [-7.34, 8.47, 10.8], [-1.22, 2.12, 10.8], [-9.78, 0.0, 10.81], [-1.24, 3.52, 12.77], [-9.76, 1.41, 12.79], [-8.57, 3.56, 12.77], [-7.34, 1.4, 12.77], [-6.16, 0.63, 14.83], [-7.32, 2.78, 14.68], [-8.58, 0.7, 14.85], [-9.77, 2.83, 14.73], [-8.5, 2.34, 16.72], [-7.45, 0.02, 17.0], [-1.09, 2.1, 16.72], [-0.01, 8.36, 16.74], [-3.65, 7.76, 6.85], [-2.44, 5.67, 6.84], [-1.23, 7.76, 6.84], [-0.0, 5.65, 6.85], [-8.56, 4.94, 8.82], [-0.0, 7.06, 8.83], [-1.23, 4.94, 8.83], [-2.44, 7.06, 8.79], [-1.22, 6.36, 10.8], [-0.0, 4.23, 10.8], [-3.67, 6.35, 10.8], [-2.44, 4.24, 10.81], [-3.66, 7.79, 12.77], [-2.47, 5.65, 12.79], [-1.21, 7.76, 12.77], [-9.77, 5.65, 12.78], [-8.54, 4.92, 14.82], [-9.78, 7.03, 14.78], [-1.21, 4.93, 14.73], [-2.46, 7.07, 14.73], [-1.37, 6.32, 16.72], [-0.12, 4.26, 16.8], [-3.73, 6.59, 16.72], [-2.43, 4.12, 16.74], [-6.93, 4.3, 29.0], [-6.93, 6.77, 28.09], [-8.56, 4.98, 27.2], [-6.93, 3.15, 26.21], [-6.93, 5.58, 25.19], [-8.56, 3.78, 24.23], [-8.56, 6.19, 23.26], [-6.93, 4.38, 22.26], [-6.93, 6.83, 21.27], [-8.57, 4.96, 20.35], [-5.31, 7.45, 19.31], [-7.0, 5.71, 18.57], [-8.56, 0.07, 29.0], [-8.56, 2.53, 28.09], [-0.41, 0.75, 27.2], [-8.56, 7.39, 26.21], [-8.56, 1.35, 25.19], [-0.41, 8.02, 24.23], [-0.41, 1.95, 23.26], [-8.56, 0.15, 22.28], [-8.56, 2.58, 21.26], [-0.44, 0.73, 20.33], [-6.92, 3.21, 19.31], [-8.55, 1.36, 18.62], [-0.41, 4.3, 29.0], [-0.41, 6.77, 28.09], [-2.04, 4.98, 27.2], [-0.41, 3.15, 26.21], [-0.41, 5.58, 25.19], [-2.04, 3.78, 24.23], [-2.04, 6.18, 23.26], [-0.41, 4.38, 22.28], [-0.42, 6.81, 21.28], [-2.01, 4.97, 20.33], [-8.57, 7.44, 19.41], [-0.34, 5.64, 18.55], [-2.04, 0.07, 29.0], [-2.04, 2.53, 28.09], [-3.67, 0.75, 27.2], [-2.04, 7.39, 26.21], [-2.04, 1.35, 25.19], [-3.67, 8.02, 24.23], [-3.67, 1.95, 23.26], [-2.04, 0.14, 22.28], [-2.03, 2.58, 21.28], [-3.66, 0.73, 20.35], [-0.4, 3.17, 19.36], [-2.11, 1.4, 18.55], [-3.67, 4.3, 29.0], [-3.67, 6.77, 28.09], [-5.3, 4.98, 27.2], [-3.67, 3.15, 26.21], [-3.67, 5.58, 25.19], [-5.3, 3.78, 24.23], [-5.3, 6.19, 23.25], [-3.67, 4.39, 22.28], [-3.67, 6.81, 21.26], [-5.32, 4.98, 20.33], [-2.05, 7.4, 19.37], [-3.67, 5.59, 18.62], [-5.3, 0.07, 29.0], [-5.3, 2.53, 28.09], [-6.93, 0.75, 27.2], [-5.3, 7.39, 26.21], [-5.3, 1.35, 25.19], [-6.93, 8.02, 24.23], [-6.93, 1.95, 23.25], [-5.3, 0.15, 22.26], [-5.3, 2.59, 21.27], [-6.91, 0.74, 20.33], [-3.66, 3.21, 19.41], [-5.23, 1.48, 18.57]], "relaxed_positions_A": [[-6.09, 3.52, 6.85], [-4.89, 1.43, 6.84], [-3.68, 3.53, 6.84], [-2.45, 1.42, 6.85], [-1.23, 0.71, 8.82], [-2.45, 2.83, 8.83], [-3.67, 0.71, 8.83], [-4.89, 2.83, 8.79], [-3.67, 2.12, 10.8], [-2.45, 8.47, 10.8], [-6.11, 2.12, 10.8], [-4.89, 0.0, 10.81], [-6.11, 3.56, 12.78], [-4.91, 1.43, 12.85], [-3.67, 3.54, 12.82], [-2.45, 1.41, 12.77], [-1.23, 0.7, 14.74], [-2.45, 2.79, 14.8], [-3.68, 0.68, 14.84], [-4.87, 2.81, 14.81], [-3.65, 2.07, 16.89], [-2.31, 0.0, 16.82], [-6.14, 2.19, 16.73], [-4.93, -0.0, 16.72], [-8.54, 7.76, 6.85], [-7.33, 5.67, 6.84], [-6.12, 7.76, 6.84], [-4.89, 5.65, 6.85], [-3.67, 4.94, 8.82], [-4.89, 7.06, 8.83], [-6.12, 4.94, 8.83], [-7.33, 7.06, 8.79], [-6.12, 6.36, 10.8], [-4.89, 4.23, 10.8], [-8.56, 6.35, 10.8], [-7.33, 4.24, 10.81], [-8.56, 7.77, 12.82], [-7.32, 5.67, 12.85], [-6.12, 7.8, 12.78], [-4.89, 5.64, 12.76], [-3.66, 4.93, 14.87], [-4.91, 7.01, 14.68], [-6.07, 4.87, 14.86], [-7.36, 7.05, 14.81], [-6.09, 6.42, 16.73], [-4.79, 4.27, 17.02], [-8.58, 6.3, 16.89], [-7.3, 4.23, 16.72], [-1.2, 3.52, 6.85], [-9.78, 1.43, 6.84], [-8.57, 3.53, 6.84], [-7.34, 1.42, 6.85], [-6.12, 0.71, 8.82], [-7.34, 2.83, 8.83], [-8.56, 0.71, 8.83], [-9.78, 2.83, 8.79], [-8.56, 2.12, 10.8], [-7.34, 8.47, 10.8], [-1.22, 2.12, 10.8], [-9.78, 0.0, 10.81], [-1.24, 3.52, 12.78], [-9.75, 1.42, 12.8], [-8.57, 3.57, 12.78], [-7.34, 1.41, 12.76], [-6.16, 0.64, 14.86], [-7.32, 2.78, 14.68], [-8.57, 0.69, 14.87], [-9.77, 2.83, 14.73], [-8.51, 2.33, 16.73], [-7.44, 0.03, 17.02], [-1.09, 2.09, 16.75], [-0.01, 8.35, 16.73], [-3.65, 7.76, 6.85], [-2.44, 5.67, 6.84], [-1.23, 7.76, 6.84], [-0.0, 5.65, 6.85], [-8.56, 4.94, 8.82], [-0.0, 7.06, 8.83], [-1.23, 4.94, 8.83], [-2.44, 7.06, 8.79], [-1.22, 6.36, 10.8], [-0.0, 4.23, 10.8], [-3.67, 6.35, 10.8], [-2.44, 4.24, 10.81], [-3.66, 7.8, 12.78], [-2.47, 5.65, 12.8], [-1.21, 7.76, 12.78], [-9.78, 5.64, 12.77], [-8.54, 4.92, 14.84], [-9.78, 7.03, 14.8], [-1.21, 4.93, 14.74], [-2.46, 7.07, 14.73], [-1.36, 6.31, 16.75], [-0.13, 4.24, 16.82], [-3.72, 6.57, 16.74], [-2.43, 4.11, 16.73], [-6.92, 4.28, 29.06], [-6.93, 6.75, 28.15], [-8.56, 4.96, 27.26], [-6.93, 3.14, 26.28], [-6.93, 5.57, 25.25], [-8.56, 3.77, 24.29], [-8.56, 6.18, 23.32], [-6.93, 4.37, 22.33], [-6.93, 6.82, 21.34], [-8.56, 4.96, 20.4], [-5.32, 7.45, 19.37], [-7.0, 5.71, 18.6], [-8.56, 0.05, 29.06], [-8.56, 2.52, 28.15], [-0.41, 0.73, 27.26], [-8.56, 7.37, 26.28], [-8.56, 1.33, 25.25], [-0.41, 8.0, 24.29], [-0.41, 1.94, 23.32], [-8.56, 0.14, 22.35], [-8.56, 2.57, 21.32], [-0.44, 0.73, 20.37], [-6.9, 3.21, 19.38], [-8.53, 1.36, 18.64], [-0.4, 4.28, 29.06], [-0.41, 6.75, 28.15], [-2.04, 4.96, 27.26], [-0.41, 3.14, 26.28], [-0.41, 5.57, 25.25], [-2.04, 3.77, 24.29], [-2.04, 6.17, 23.32], [-0.41, 4.37, 22.35], [-0.42, 6.81, 21.34], [-2.01, 4.97, 20.37], [-8.56, 7.45, 19.46], [-0.33, 5.63, 18.57], [-2.03, 0.05, 29.06], [-2.04, 2.52, 28.15], [-3.67, 0.73, 27.26], [-2.04, 7.37, 26.28], [-2.04, 1.33, 25.25], [-3.67, 8.0, 24.29], [-3.67, 1.94, 23.32], [-2.04, 0.13, 22.34], [-2.02, 2.57, 21.34], [-3.66, 0.72, 20.4], [-0.4, 3.18, 19.41], [-2.12, 1.4, 18.57], [-3.66, 4.28, 29.06], [-3.67, 6.75, 28.15], [-5.3, 4.96, 27.26], [-3.67, 3.14, 26.28], [-3.67, 5.57, 25.25], [-5.3, 3.77, 24.29], [-5.3, 6.18, 23.32], [-3.67, 4.38, 22.35], [-3.66, 6.8, 21.32], [-5.33, 4.99, 20.39], [-2.05, 7.41, 19.41], [-3.69, 5.6, 18.64], [-5.29, 0.05, 29.06], [-5.3, 2.52, 28.15], [-6.93, 0.73, 27.26], [-5.3, 7.37, 26.28], [-5.3, 1.33, 25.25], [-6.93, 8.0, 24.29], [-6.93, 1.94, 23.32], [-5.3, 0.14, 22.33], [-5.29, 2.58, 21.34], [-6.9, 0.75, 20.39], [-3.66, 3.22, 19.46], [-5.23, 1.48, 18.6]], "largest_force_eV_per_A": 0.018}, "run_times": ["structure search with the learned potential PET-MAD and D3 (168 atoms): 217 s on 16 vCPUs (AMD EPYC).", "r²SCAN+rVV10 relaxation of a slab in our DFT code, 3 runs (72 to 168 atoms): 54 to 279 s each on 16 vCPUs (AMD EPYC).", "r²SCAN+rVV10 single point of a slab in our DFT code, 3 runs (72 to 168 atoms): 23 to 349 s each on 16 vCPUs (AMD EPYC)."]}